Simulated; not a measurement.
{"title": "The binding of Ti–H pairs in Ru", "host": {"structure": "hexagonal close-packed", "space_group": "P6_3/mmc (194)", "sites_in_the_supercell": 96, "its_shortest_side_Å": 10.8}, "method": "Plane-wave PAW DFT in VASP 6.6.1, at 0 K and with no zero-point energy, in one periodic supercell of the ideal crystal. The learned potential PET-MAD proposed starts, and r²SCAN relaxed them. PBEsol and RPBE are single points on those structures, scaled to each one's own volume, and might themselves prefer others. All three share r²SCAN's corrections for a denser k-mesh and for elastic images. Relaxations were at a fixed lattice, at 420 eV on a 3×3×2 shifted mesh. The pairs' began shaken, and any symmetry that they nearly ended with was then made exact. The guests' values are from final single points at 500 eV, on a 4×4×4 shifted mesh, with Gaussian smearing of 0.2 eV extrapolated to none. The denser mesh is 6×6×6 shifted, with r²SCAN's density held, so VASP warns of its stress and forces, which aren't used. The ratios of the host's axes are r²SCAN's in our DFT code, another code. The potential relaxed 35 placings of the pair, and r²SCAN 4 of those: the nearest few, and the potential's lowest. So a lower form, or a bound one further apart, can have been missed. Of the forms that the potential's lowest led to, 1 lay over 0.12 eV above r²SCAN's lowest at the relaxations' settings, and went no further. Sites are compared without the correction for images, with a replaced atom going to the bulk. Alone, Ti was first relaxed without spin, and then given a starting moment in the final point. No lone moment over 0.15 μB lasted, and the pairs ran without spin. A run with spin began with a few cycles of PBEsol+U, which aren't meant to converge, so that its moments started full. No value has a U.", "definitions": "A binding energy is the total energy of the two lone guests' cells, less that of the pair's cell and the perfect one, so it's positive where they attract. It's corrected for each cell's elastic energy with its periodic images, by point dipoles in an anisotropic continuum, from r²SCAN's stresses and stiffness in all three methods. Each guest is on the site that r²SCAN found lowest for it alone, of those listed as tried, and may shift in a pair. Only the lowest place of each sort is given, and another, such as a second kind of void, can lie within 0.03 eV. The host lacks only the atoms that the guests replace. No further vacancy, antisite or third guest takes part, and nothing precipitates, though any of those may lie far lower. Spins are collinear, with no spin–orbit coupling. A relaxation volume is that by which the free crystal would swell, and a moment is that in the atom's own sphere. A guest's neighbours are the host's atoms up to 0.35 Å beyond its nearest. A lone guest's offset of under 0.1 Å from its site may only be left from a shaken start.", "lab_check": "Pairs of a substitutional and an interstitial guest missed our mark against measurements. For O with Ti, V and Ta in Nb, r²SCAN binds too weakly by 0.19, 0.14 and 0.24 eV (27, 25 and 80%), so its mean error is 37% of their mean binding, where the mark was 30%. The signs and the order are right. Those measurements (Lauf and Altstetter, Acta Metall. 27, 1979) rest on a model of trapping in alloys of a few per cent. No other host, and no interstitial but O, was checked.", "known_errors": "The cell's size is probably the largest error. Going from 108 to 256 atoms moved r²SCAN's binding energy of the closest pair by 0.004 eV (2%) for Al–Al in Cu and 0.005 (10%) for Cu–Cu in Al, but by 0.08 (48%) for Ti–O in Al, whose greatest fell by 0.06 (60%). So one of under about 0.1 eV may be the cell's, even where the methods agree. Relaxing at the coarser settings can leave 0.02 eV, which is 20% of a weak binding of 0.1 eV. In five cases, denser meshes moved r²SCAN's by up to 0.024 eV (at most 14% of a case's largest), and the other two methods', with the shared correction, by up to 0.04 (at most 42%). In two, a higher cutoff with harder datasets moved them by up to 0.008 eV (5%). Those tests moved a lone guest's relaxation volume by up to 1.3 Å³ (20%). A harder search with the same potential, from another seed, found no lower pair in 6 of 6 cases. All these tests were in Al or Cu, but for one of the self-consistent mesh in Mo. Halving the smearing moves a binding energy by 0.005 eV on average (5% of a weak one), and by up to 0.025. No second code has repeated these values.", "host's_volume_per_atom_Å³": {"r²SCAN": 13.56, "PBEsol": 13.33, "RPBE": 13.97}, "lone_guests_in_r²SCAN": {"Ti": {"site": "in place of Ru", "neighbours_Å": "6 Ru at 2.66, 6 Ru at 2.73", "off_its_site_Å": 0.0, "Bader_charge": 1.43, "moment_μB": 0.0, "relaxation_volume_Å³": 1.8, "principal_elastic_dipoles_eV": [3.2, 3.2, 5.5]}, "H": {"site": "between the sites", "other_sites_tried_eV_above_it": {"off-centre in a vacancy of Ru": 2.34}, "neighbours_Å": "6 Ru at 1.93", "Bader_charge": -0.2, "relaxation_volume_Å³": 2.2, "principal_elastic_dipoles_eV": [4.6, 4.6, 4.8]}}, "pairs": [{"distance_Å": 1.98, "binding_energy_eV": {"r²SCAN": 0.171, "PBEsol": 0.167, "RPBE": 0.152}, "of_which_the_corrections_eV": {"for_images": 0.003, "to_the_densest_mesh": -0.006}, "r²SCAN": {"shared_neighbours": 4, "change_in_relaxation_volume_Å³": -0.2, "host's_largest_move_Å": 0.05, "Ti": {"neighbours_Å": "1 Ru at 2.61, 2 Ru at 2.65, 1 Ru at 2.67, 2 Ru at 2.69, 4 Ru at 2.73, 2 Ru at 2.79", "off_its_site_Å": 0.07, "Bader_charge": 1.43}, "H": {"neighbours_Å": "3 Ru at 1.92, 2 Ru at 1.95", "Bader_charge": -0.27}}}, {"distance_Å": 3.29, "binding_energy_eV": {"r²SCAN": 0.054, "PBEsol": 0.053, "RPBE": 0.049}, "of_which_the_corrections_eV": {"for_images": 0.003, "to_the_densest_mesh": -0.005}, "r²SCAN": {"shared_neighbours": 3, "change_in_relaxation_volume_Å³": -0.1, "host's_largest_move_Å": 0.05, "Ti": {"neighbours_Å": "3 Ru at 2.66, 3 Ru at 2.67, 6 Ru at 2.73", "off_its_site_Å": 0.0, "Bader_charge": 1.43}, "H": {"neighbours_Å": "2 Ru at 1.92, 2 Ru at 1.93, 2 Ru at 1.95", "Bader_charge": -0.2}}}, {"distance_Å": 4.28, "binding_energy_eV": {"r²SCAN": -0.007, "PBEsol": -0.006, "RPBE": -0.007}, "of_which_the_corrections_eV": {"for_images": 0.003, "to_the_densest_mesh": -0.003}, "r²SCAN": {"shared_neighbours": 1, "change_in_relaxation_volume_Å³": -0.1, "host's_largest_move_Å": 0.04, "Ti": {"neighbours_Å": "5 Ru at 2.66, 1 Ru at 2.67, 1 Ru at 2.70, 5 Ru at 2.73", "off_its_site_Å": 0.0, "Bader_charge": 1.43}, "H": {"neighbours_Å": "1 Ru at 1.92, 3 Ru at 1.93, 2 Ru at 1.94", "Bader_charge": -0.2}}}], "greatest_binding_energy_of_these_eV": {"r²SCAN": 0.171, "PBEsol": 0.167, "RPBE": 0.152}, "the_methods'_agreement": {"the_closest_form": "attracts in r²SCAN, PBEsol and RPBE", "each_method's_lowest_form": "attracts in r²SCAN, PBEsol and RPBE", "methods_that_prefer_another_form_than_r²SCAN's_by_over_0.02_eV": "none"}, "pairing_constant": {"about": "The number of pairs over the product of the lone guests' numbers, all three counted per host atom, in a dilute solution at equilibrium. It's summed over the listed forms that bind, each by its number of orientations, and has no vibrational or magnetic entropy, so it's good only to an order of magnitude at best. It's less sure where a lone guest rattles on its site, as F does in Cu, whose 24 orientations could as well count as one. The guests may not move fast enough to reach it.", "log10_at_100_°C": {"r²SCAN": 3.1, "PBEsol": 3.0, "RPBE": 2.8}, "log10_at_400_°C": {"r²SCAN": 2.1, "PBEsol": 2.1, "RPBE": 2.0}}, "atoms_near_r²SCAN's_lowest_pair_Å": "Ti 0.00 0.00 0.00; H 0.00 -1.63 -1.13; Ru 0.00 -3.22 -2.20; Ru 1.38 -0.83 -2.20; Ru -1.38 -0.83 -2.20; Ru 1.38 -2.43 -0.02; Ru -1.38 -2.43 -0.02; Ru 0.00 1.53 2.12; Ru 1.36 -0.84 2.11; Ru -1.36 -0.84 2.11; Ru 0.00 1.52 -2.19; Ru -1.37 2.31 -0.04; Ru 1.37 2.31 -0.04; Ru 2.73 -0.04 -0.03; Ru -2.73 -0.04 -0.03; Ru 2.71 -3.18 -2.18; Ru -2.71 -3.18 -2.18; Ru 0.00 -4.75 -0.03", "run_times": ["a reference's energy against its size, by r²SCAN in VASP (2 atoms): 155 s on 32 vCPUs (AMD EPYC).", "a reference's energy against its size, by PBEsol in VASP (2 atoms): 89 s on 32 vCPUs (AMD EPYC).", "a reference's energy against its size, by RPBE in VASP (2 atoms): 108 s on 32 vCPUs (AMD EPYC).", "a relaxation by r²SCAN at the quick settings, in VASP, 11 runs (96 to 97 atoms): 1,445 to 11,045 s each on 32 vCPUs (AMD EPYC, Intel Xeon).", "the strained host, for its stiffness, by r²SCAN in VASP, 6 runs (2 atoms): 556 to 1,048 s each on 32 vCPUs (AMD EPYC).", "tests of the perfect cell for a distortion and a moment, by r²SCAN in VASP (96 atoms): 9,716 s on 32 vCPUs (AMD EPYC).", "a single point by r²SCAN at the final settings, and on a denser mesh with its density held, in VASP, 8 runs (96 to 97 atoms): 3,236 to 19,342 s each on 32 vCPUs (AMD EPYC, Intel Xeon).", "a search with the learned potential PET-MAD, 6 runs: 27 to 117 s each on 8 vCPUs (AMD EPYC, Intel Xeon).", "a single point by PBEsol at the final settings, in VASP, 6 runs (96 to 97 atoms): 826 to 5,089 s each on 32 vCPUs (AMD EPYC).", "a single point by RPBE at the final settings, in VASP, 6 runs (96 to 97 atoms): 623 to 4,171 s each on 32 vCPUs (AMD EPYC, Intel Xeon)."]}